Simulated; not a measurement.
{"material": "P6₃mc AlN(10-10) on Fm-3m NbN(100)", "what": "A dielectric film's permittivity, and the inverse capacitance of its ideal interface, calculated in r²SCAN+rVV10", "check_against_measurements": "The interface capacitance from this method failed its check against measurements, so it is only an ideal, abrupt interface's and shouldn't be taken for a real device's. On six measured capacitors it did worse than guessing, being about 60 m²/F too low for two of amorphous Al₂O₃, for which sapphire stood in, and from 7 too low to 9 too high for the others. The permittivities were far better than guessing, but also missed the bars that were set beforehand: the static one through a few crystals with soft modes, and the electronic one narrowly.", "cell": {"method": "Both lattices are from r²SCAN+rVV10 in VASP, and the electrode is strained to fit the film. This is the pair's smallest fit, whose faces needn't be those that would grow. The learned potential PET-MAD, with D3's dispersion, relaxed 32 placings and chose the endings and how the two lie. r²SCAN+rVV10 in our DFT code then relaxed the stack to 0.01 eV/Å, within any symmetry that it nearly had, and with the electrode's last 3 Å held where that potential left it. The DFT runs have no spin. It wasn't searched for unstable modes, and nothing tests whether the two would react.", "film": {"bulk_lattice_lengths_A": [3.102, 3.102, 4.972], "atoms": 96, "thickness_between_outer_atoms_A": 19.9, "plane_at_the_interface_before_relaxing": "3 Al and 3 N"}, "electrode": {"bulk_lattice_lengths_A": [4.404, 4.404, 4.404], "atoms": 50, "thickness_between_outer_atoms_A": 9.6, "plane_at_the_interface_before_relaxing": "5 Nb and 5 N", "strain_in_the_plane": "−0.4% and −4.2%"}, "shortest_distance_across": "2.12 Å, from the electrode's Nb to the film's N"}, "definitions": "The permittivity is along the film's normal. For a film of thickness t, 1/C per area is t/(ε ε₀) plus this one interface's inverse capacitance, and a capacitor's other interface adds its own. t counts from where the film would begin if all its atoms had the density of its middle, and each Å by which that plane is moved into the film adds 11.29/ε m²/F. A negative value only means that the film acts thinner than t. The added oxide thickness is the same quantity in Å of SiO₂. The electrode's imperfect screening is included. A small part of that, the Fermi level's rise within its bands, was worked out from its levels outside the program. Here t counts from 1.15 Å above the electrode's highest atom. Our DFT code's own output counts t from the input's dielectric_boundary, midway between the two sides, and lacks that small part, so it prints another value.", "with_relaxed_ions": {"method": "r²SCAN+rVV10, on 8×2 k-points with 0.15 eV of Gaussian smearing. A charged sheet over the film draws in 3×10¹² electrons per cm², and the values come from a straight line through the potential's change in the film. The ions relax in its field, at 0 K, with the film free along its normal and in shear but clamped in its plane. Constant forces cancel those that the first relaxation left.", "program": "Our DFT code (PAW, 500 eV)", "known_error": "The permittivity was a median of 4% from measurements at room temperature, on 39 crystals, but four of the five measured above 30 came out 18 to 110% too high. The inverse capacitance failed its check, and in trials on about 40 stacks a thicker film, a tighter relaxation or an electrode's finer k-mesh moved it by up to 0.8 m²/F, but for one that then fell into another structure.", "errors_from_the_lines_bend_and_any_leak_alone": {"permittivity": 0.07, "inverse_capacitance_m2_per_F": 0.1}, "static_permittivity": 7.88, "inverse_interface_capacitance_m2_per_F": -1.3, "added_oxide_thickness_A": -0.4}, "with_frozen_ions": {"method": "r²SCAN+rVV10, on 8×2 k-points with 0.15 eV of Gaussian smearing. A charged sheet over the film draws in 3×10¹² electrons per cm², and the values come from a straight line through the potential's change in the film. The ions are frozen.", "program": "Our DFT code (PAW, 500 eV)", "known_error": "The permittivity was 5% too high on average, against 36 measured crystals. This inverse capacitance wasn't compared with measurements. A k-mesh twice as fine moved it by up to 0.3 m²/F on ten electrodes. VASP repeated it within 0.5 on five of the six stacks that had a value in both codes.", "errors_from_the_lines_bend_and_any_leak_alone": {"permittivity": 0.02, "inverse_capacitance_m2_per_F": 0.1}, "electronic_permittivity": 4.2, "inverse_interface_capacitance_m2_per_F": -1.1, "added_oxide_thickness_A": -0.4}, "bulk_crystal": {"method": "The dielectric response of the film's bulk crystal in r²SCAN+rVV10, along the film's normal, at 0 K and in a fixed cell", "program": "our DFT code", "known_error": "Against measurements, the electronic value was 5% too high on average (41 crystals). The static one was a median of 5% off (43), but up to 60% too high where a mode is soft, and over three times too high in rutile.", "pressure_at_this_lattice_GPa": 0.3, "static_permittivity": 7.74, "electronic_permittivity": 4.19}, "structure": {"about": "As relaxed above. The first 96 atoms are the film's.", "cell_in_the_plane_A": [[3.102, 0.0], [0.0, 14.915]], "symbols": "Al N Al N Al N Al N Al N Al N Al N Al N Al N Al N Al N Al N Al N Al N Al N Al N Al N Al N Al N Al N Al N Al N Al N Al N Al N Al N Al N Al N Al N Al N Al N Al N Al N Al N Al N Al N Al N Al N Al N Al N Al N Al N Al N Al N Al N Al N Al N Al N Nb N Nb N Nb N Nb N Nb N Nb N Nb N Nb N Nb N Nb N Nb N Nb N Nb N Nb N Nb N Nb N Nb N Nb N Nb N Nb N Nb N Nb N Nb N Nb N Nb N", "positions_A": "1.55 4.76 37.16; 1.55 3.01 37.36; 3.10 2.42 36.60; 3.10 0.52 36.52; 3.10 4.87 34.68; 3.10 2.98 34.72; 1.55 2.40 33.84; 1.55 0.50 33.83; 1.55 4.88 32.03; 1.55 2.98 32.04; 0.00 2.40 31.14; 0.00 0.50 31.14; 3.10 4.88 29.34; 3.10 2.98 29.35; 1.55 2.39 28.45; 1.55 0.50 28.46; 1.55 4.88 26.65; 1.55 2.98 26.66; 0.00 2.39 25.76; 0.00 0.50 25.77; 3.10 4.88 23.95; 3.10 2.98 23.97; 1.55 2.40 23.08; 1.55 0.50 23.09; 1.55 4.88 21.24; 1.55 2.98 21.28; 0.00 2.40 20.39; 0.00 0.50 20.40; 0.00 4.86 18.48; 3.10 2.96 18.59; 1.55 2.34 17.67; 1.55 0.39 17.71; 1.55 9.73 37.16; 1.55 7.98 37.36; 3.10 7.39 36.60; 3.10 5.50 36.52; 3.10 9.84 34.68; 3.10 7.95 34.72; 1.55 7.38 33.84; 1.55 5.47 33.82; 1.55 9.85 32.03; 1.55 7.95 32.03; 0.00 7.37 31.14; 0.00 5.47 31.14; 3.10 9.85 29.34; 3.10 7.95 29.35; 1.55 7.36 28.45; 1.55 5.47 28.44; 1.55 9.85 26.65; 1.55 7.95 26.66; 0.00 7.36 25.76; 0.00 5.47 25.75; 3.10 9.85 23.95; 3.10 7.95 23.97; 1.55 7.36 23.08; 1.55 5.46 23.04; 1.55 9.84 21.22; 1.55 7.95 21.30; 0.00 7.36 20.41; 3.10 5.46 20.32; 0.00 9.91 18.42; 0.00 8.02 18.67; 1.55 7.45 17.82; 1.55 5.56 17.62; 1.55 14.70 37.17; 1.55 12.95 37.37; 3.10 12.37 36.60; 3.10 10.47 36.52; 3.10 14.81 34.69; 3.10 12.92 34.72; 1.55 12.35 33.84; 1.55 10.44 33.83; 1.55 14.82 32.03; 1.55 12.92 32.04; 0.00 12.34 31.15; 0.00 10.44 31.14; 3.10 14.82 29.35; 3.10 12.92 29.35; 1.55 12.34 28.46; 1.55 10.44 28.44; 1.55 14.82 26.67; 1.55 12.92 26.67; 0.00 12.33 25.78; 0.00 10.43 25.75; 3.10 14.82 23.98; 3.10 12.92 23.99; 1.55 12.33 23.10; 1.55 10.43 23.04; 1.55 14.83 21.30; 1.55 12.93 21.33; 0.00 12.32 20.46; 0.00 10.44 20.31; 0.00 14.80 18.63; 0.00 12.92 18.71; 1.55 12.40 17.83; 1.55 10.49 17.46; 1.55 8.82 6.30; 0.00 7.33 6.00; 0.00 7.33 8.23; 1.55 8.82 8.45; 1.55 8.82 10.83; 0.00 7.34 10.49; 0.00 7.36 12.85; 1.55 8.86 13.12; 1.55 8.90 15.44; 0.00 7.33 15.05; 1.55 5.84 6.30; 0.00 4.35 6.00; 0.00 4.35 8.23; 1.55 5.84 8.45; 1.55 5.88 10.86; 0.00 4.36 10.53; 0.00 4.41 12.86; 1.55 5.89 13.10; 1.55 5.90 15.52; 0.00 4.41 15.15; 1.55 2.86 6.30; 0.00 1.37 6.00; 0.00 1.37 8.23; 1.55 2.86 8.45; 1.55 2.83 10.78; 0.00 1.36 10.48; 0.00 1.32 12.82; 1.55 2.87 12.86; 1.55 2.89 15.01; 0.00 1.30 15.04; 1.55 14.79 6.30; 0.00 13.30 6.00; 0.00 13.30 8.23; 1.55 14.79 8.45; 1.55 14.78 10.79; 0.00 13.29 10.49; 0.00 13.34 12.85; 1.55 14.79 13.03; 1.55 14.80 15.65; 0.00 13.42 15.04; 1.55 11.80 6.30; 0.00 10.31 6.00; 0.00 10.32 8.23; 1.55 11.81 8.45; 1.55 11.80 10.84; 0.00 10.32 10.48; 0.00 10.33 12.80; 1.55 11.83 13.08; 1.55 11.80 15.30; 0.00 10.33 15.05"}, "run_times": ["structure search with the learned potential PET-MAD and D3 (146 atoms): 269 s on 16 vCPUs (AMD EPYC).", "r²SCAN+rVV10 relaxation of the stack in our DFT code (146 atoms): 1,039 s on 16 vCPUs (AMD EPYC).", "r²SCAN+rVV10 gating of the stack with frozen ions in our DFT code (146 atoms): 493 s on 16 vCPUs (AMD EPYC).", "r²SCAN+rVV10 gating of the stack with relaxed ions in our DFT code (146 atoms): 1,587 s on 32 vCPUs (AMD EPYC).", "r²SCAN+rVV10 dielectric response of the bulk crystal in our DFT code (4 atoms): 18 s on 16 vCPUs (AMD EPYC)."]}